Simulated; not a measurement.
{"formula": "Cs4SrCa3Br12", "space_group": "Im-3m", "property": "effective masses", "method": {"name": "r²SCAN+rVV10 without spin–orbit coupling or phonons, as the bare bands' conductivity masses, averaged over each edge's carriers at 300 K", "program": "The DFT code and BoltzTraP2 26.3.1", "known_error": "In our tests against HSE06 with spin–orbit coupling, r²SCAN's mean masses were 8% off for the electrons of 12 semiconductors and 13% off for the holes of nine, which were mostly too light."}, "notes": ["The distance to the next band is the least at one k-point, among the states within 0.1 eV of the edge.", "Spin–orbit coupling splits a degenerate valence top, and in our tests on nine cubic crystals made the holes' density-of-states mass 1.8 times lighter.", "The calculated cell is nearly 4 copies of a smaller one. That folds the bands, so the next band can be the same one, brought from another wavevector.", "The remaining notes are on the crystal's structure and ground state.", "The gap of a halide in r²SCAN+rVV10 is typically 25 to 35% too narrow, by our tests."], "values": {"electron_mass_mₑ": 0.36, "electron_density_of_states_mass_mₑ": 0.35, "effective_density_of_conduction_states_at_300_K_per_cm3": 5.3e+18, "distance_to_the_next_conduction_band_eV": 0.2, "hole_mass_mₑ": 2.1, "hole_density_of_states_mass_mₑ": 7.4, "effective_density_of_valence_states_at_300_K_per_cm3": 5e+20, "distance_to_the_next_valence_band_eV": 0.0}, "structure": {"cell": {"a": 11.441}, "sites": [["Cs", "8c", 0.25, 0.25, 0.25], ["Sr", "2a", 0, 0, 0], ["Ca", "6b", 0, 0.5, 0.5], ["Br", "12d", 0.25, 0, 0.5], ["Br", "12e", 0.2559, 0, 0]], "relaxed_in": "r²SCAN+rVV10", "starting_structure": "a calculated one from the Alexandria database"}, "ground_state": {"method": "r²SCAN+rVV10", "program": "dft", "energy_above_hull_meV_per_atom": 15, "magnetic_order": "none"}, "notes_on_the_results": {"notes": ["Three bands meet at the valence top, to within 5 meV."]}, "run_times": {"this_property": ["r²SCAN+rVV10 single point with band energies, 5 runs (20 atoms, 3×3×3 k-mesh): from 13 s (bands at 10 k-points) to 91 s (bands at 320 k-points) on 16 vCPUs, summing to 3.0 min.", "BoltzTraP2, band interpolation and Boltzmann transport (20 atoms, 16 bands, 204 irreducible k-points): 4 s on 4 vCPUs (Intel Xeon).", "Together these used 47 vCPU-minutes."]}}